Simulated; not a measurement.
{"formula": "La5ZnSi2", "space_group": "I4/mcm", "property": "magnetic ground state among collinear orders", "method": {"name": "r²SCAN", "program": "dft", "known_error": "On metals with no moment on V to Ni or in an f shell in our tests, it told rightly whether a magnet has a net moment or is an antiferromagnet in 4 of 7, gave moments to 7 of 18 that have no magnetic order, and made weak magnets' moments several times too large. Its competing phases and elements may have used any of our builds. Put on one zero, their energies agreed within 0.13 meV per atom in nine of ten, but about one magnetic run in fifty ended in another state."}, "notes": ["The moments are spins alone, and a site's is that within a sphere whose radius is about 0.4 of its atom's shortest bond.", "A label such as La1 counts that element's sites, in the structure's order."], "caution": "Some of these results are doubtful; see the notes after them.", "values": {"magnetic_order": "ferromagnetic", "kind_of_order_is_decided_in_this_method": false, "net_moment_μB_per_formula_unit": 0.47, "magnetisation_T": 0.024, "site_moments_μB": {"La1": -0.06, "La2": 0.04}, "spin_polarisation_at_fermi_level_percent": -13, "list_of_orders": [{"order": "parallel spins", "energy_meV_per_magnetic_atom": 0}, {"order": "no moments", "energy_meV_per_magnetic_atom": 3.9}]}, "structure": {"cell": {"a": 7.987, "c": 14.512}, "sites": [["La", "4c", 0, 0, 0], ["La", "16l", 0.1802, 0.6802, 0.1446], ["Zn", "4a", 0, 0, 0.25], ["Si", "8h", 0.3889, 0.8889, 0]], "relaxed_in": "r²SCAN", "starting_structure": "a calculated one from the Alexandria database"}, "ground_state": {"method": "r²SCAN", "program": "dft", "energy_above_hull_meV_per_atom": 25}, "notes_on_the_results": {"notes": ["By their coarse meshes of k-points, the list's energies can be several meV off.", "The polarisation is averaged over about 0.1 eV, and is negative since it favours the minority spin.", "The magnetic order is undecided, since the lowest states are too close to rank with confidence. One of them has no moments, and the values are for another. DFT often gives a metal weak moments that the real one lacks, so this one's may not be real.", "This is the lowest state found from seven collinear starts. The list's distances and energies, per La, are from rougher runs with fewer k-points, on the structure relaxed from parallel spins. With the full k-points, and relaxed only where that promised a gain, the best other state lies 3.6 meV per La higher."]}}